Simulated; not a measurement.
{"formula": "SrPd4Zn6", "space_group": "P-6m2", "property": "plasma frequency and Fermi velocity", "method": {"name": "r²SCAN", "program": "The DFT code and BoltzTraP2 26.3.1", "known_error": "In our tests on 28 metals, its plasma frequencies missed the measured ones by 13% in the median and were mostly too high, most of all in the magnets Fe and FeSn, at 1.7 and 2.6 times the measured."}, "notes": ["BoltzTraP2 interpolated the bands from 1495 irreducible k-points. The sums over the Fermi surface are at 300 K, without spin–orbit coupling. The plasma frequency is Drude's, unscreened. All electrons are taken to have one mean free path λ, which isn't calculated. Correlations that make electrons heavier are left out."], "structure": {"cell": {"a": 7.234, "c": 4.116}, "sites": [["Sr", "1a", 0, 0, 0], ["Pd", "1c", "1/3", "2/3", 0], ["Pd", "3k", 0.7967, 0.2033, 0.5], ["Zn", "3j", 0.537, 0.463, 0], ["Zn", "3k", 0.2051, 0.7949, 0.5]], "relaxed_in": "r²SCAN", "starting_structure": "a calculated one from the Alexandria database"}, "values": {"plasma_frequency_eV": 5.94, "rms_fermi_velocity_1e5_m_per_s": 7.77, "resistivity_times_mean_free_path_1e-16_ohm_m2": 11.3, "lowest_plasma_frequency_eV": 5.56, "highest_plasma_frequency_eV": 6.63, "resistivity_times_mean_free_path_along_best_axis_1e-16_ohm_m2": 9.87, "resistivity_times_mean_free_path_along_worst_axis_1e-16_ohm_m2": 12.3}, "ground_state": {"method": "r²SCAN", "program": "dft", "energy_above_hull_meV_per_atom": 97, "magnetic_order": "none"}, "notes_on_the_results": {"notes": ["The plasma frequency is 5.56 eV in the ab plane and 6.63 along c, with a root mean square of 5.94. On their own k-mesh, these sums have 0.38 states per eV and atom at the Fermi level.", "The resistivity times λ is 12.3 × 10⁻¹⁶ Ω m² in the ab plane and 9.87 along c, with a harmonic mean of 11.3."]}, "run_times": {"this_property": ["r²SCAN single point with band energies (11 atoms, 360 k-points, bands at 48 k-points): 36 s on 4 vCPUs (AMD EPYC).", "r²SCAN single point with band energies, 9 runs (11 atoms, 360 k-points): from 13 s (bands at 108 k-points) to 40 s (bands at 747 k-points) on 16 vCPUs, summing to 4.4 min.", "BoltzTraP2, band interpolation and Boltzmann transport, 5 runs (11 atoms, 9 bands): from 11 s (108 irreducible k-points) to 36 s (1,495 irreducible k-points) on 4 vCPUs (AMD EPYC), summing to 94 s.", "Together these used 79 vCPU-minutes."]}}